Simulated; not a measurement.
{"formula": "Y3Ni2Si4", "space_group": "C2/m", "property": "Bader charges", "method": {"name": "r²SCAN, with Bader's analysis of the density", "program": "our DFT code", "known_error": "In our tests on over 100 crystals, our DFT code's and VASP's mean charges of an element differed by 0.01 e in the median, and by about 0.3 e at most, in perchlorates, where our DFT code's match a calculation with all the electrons."}, "notes": ["Sites are numbered by element in the order of the structure's list, and are given only where an element's atoms differ by 0.05 e or more.", "A Bader charge is not an oxidation state: in a salt it's usually smaller, and in an alloy it also counts how the atoms share the space.", "Our own script averages the atoms' charges, and gives any maximum of the density on a bond between two like atoms of a non-metal or metalloid to those atoms.", "Electrons between the atoms, as in an electride, count as an atom's unless the density has a maximum there."], "structure": {"cell": {"a": 10.343, "b": 4.056, "c": 7.907, "beta": 105.85}, "sites": [["Y", "2a", 0, 0, 0], ["Y", "4i", 0.3779, 0, 0.3069], ["Ni", "4i", 0.3138, 0, 0.6441], ["Si", "4i", 0.0984, 0, 0.4102], ["Si", "4i", 0.2824, 0, 0.9258]], "relaxed_in": "r²SCAN", "starting_structure": "a calculated one from the Alexandria database"}, "values": {"mean_charges_e": {"Y": 1.62, "Ni": -0.67, "Si": -0.88}, "charges_of_unlike_sites_e": {"Si1": -0.75, "Si2": -1.01}, "mean_basin_volumes_Å3": {"Y": 15.1, "Ni": 15.4, "Si": 20.9}}, "ground_state": {"method": "r²SCAN", "program": "our DFT code", "energy_above_hull_meV_per_atom": 62, "magnetic_order": "none"}, "notes_on_the_results": {"notes": ["The remaining notes are on the crystal's structure and ground state.", "Another structure of this formula, one built by analogy with a form of Y₃Ni₂Ga₄, in space group C2/m too but with its atoms arranged differently, lies 55 meV per atom below the crystal."]}, "run_times": {"this_property": ["Our DFT code, r²SCAN single point with Bader charges (9 atoms, 576 k-points): 18 s on 16 vCPUs (Intel Xeon)."]}}